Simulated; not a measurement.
{"formula": "Rb2Mn(SeO4)2·6H2O", "space_group": "P2_1/c", "property": "Bader charges", "method": {"name": "r²SCAN+U (U = 1.7 eV on Mn), with Bader's analysis of the density", "program": "our DFT code", "known_error": "In our tests on over 100 crystals, our DFT code's and VASP's mean charges of an element differed by 0.01 e in the median, and by about 0.3 e at most, in perchlorates, where our DFT code's match a calculation with all the electrons."}, "notes": ["Sites are numbered by element in the order of the structure's list, and are given only where an element's atoms differ by 0.05 e or more.", "A Bader charge is not an oxidation state: in a salt it's usually smaller, and in an alloy it also counts how the atoms share the space.", "Our own script averages the atoms' charges, and gives any maximum of the density on a bond between two like atoms of a non-metal or metalloid to those atoms.", "The remaining notes are on the crystal's structure and ground state.", "In our tests on oxides of divalent Mn or Ni, the gap in r²SCAN with a U was mostly too narrow, by up to 1.8 eV.", "r²SCAN+U can choose the wrong magnetic order, or give one to a crystal that really has none."], "caution": "The crystal's structure or ground state is in some doubt; see the notes after the results.", "structure": {"cell": {"a": 6.385, "b": 12.716, "c": 9.4, "beta": 104.86}, "sites": [["Rb", "4e", 0.3433, 0.156, 0.6364], ["Mn", "2a", 0, 0, 0], ["H", "4e", 0.0077, 0.6884, 0.6516], ["H", "4e", 0.0746, 0.5999, 0.7716], ["H", "4e", 0.1001, 0.1266, 0.2489], ["H", "4e", 0.321, 0.0907, 0.2165], ["H", "4e", 0.3348, 0.6432, 0.5243], ["H", "4e", 0.345, 0.5618, 0.4012], ["Se", "4e", 0.2711, 0.6357, 0.0931], ["O", "4e", 0.0221, 0.1152, 0.8262], ["O", "4e", 0.0392, 0.678, 0.1202], ["O", "4e", 0.1713, 0.1125, 0.1702], ["O", "4e", 0.2294, 0.5666, 0.9409], ["O", "4e", 0.3016, 0.5698, 0.4936], ["O", "4e", 0.3992, 0.5602, 0.2312], ["O", "4e", 0.4296, 0.7368, 0.0854]], "relaxed_in": "r²SCAN+U (U = 1.7 eV on Mn)", "starting_structure": "a calculated one from the Materials Project"}, "values": {"mean_charges_e": {"Rb": 0.9, "Mn": 1.61, "H": 0.64, "Se": 2.95, "O": -1.21}, "charges_of_unlike_sites_e": {"O1": -1.29, "O2": -1.16, "O3": -1.28, "O4": -1.14, "O5": -1.29, "O6": -1.15, "O7": -1.16}, "mean_basin_volumes_Å3": {"Rb": 27.6, "Mn": 10.3, "H": 1.7, "Se": 8.7, "O": 18.5}}, "ground_state": {"method": "r²SCAN+U", "program": "our DFT code", "energy_above_hull_meV_per_atom": 0, "magnetic_order": "ferromagnetic", "kind_of_order_is_decided_in_this_method": false}, "notes_on_the_results": {"notes": ["The remaining notes are on the crystal's structure and ground state.", "The magnetic order is undecided, since the lowest states are too close to rank with confidence."]}, "run_times": {"this_property": ["Our DFT code, r²SCAN+U single point with Bader charges (62 atoms, 48 k-points, spin-polarised): 3.5 min on 16 vCPUs (AMD EPYC)."]}}